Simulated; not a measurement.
{"formula": "Ba2MgAl2As4", "space_group": "C2/m", "property": "electronic permittivity and Born charges", "method": {"name": "HSE06 perturbation theory, with the ions held, on the structure from r²SCAN+rVV10", "program": "dft", "known_error": "In our tests of HSE06 on 19 crystals without moments, the electronic permittivity was typically 2% from the measured one, and at worst 35% too low."}, "notes": ["The structure's stability wasn't tested in HSE06."], "caution": "Some of these results are doubtful; see the notes after them.", "values": {"electronic_permittivity": null, "refractive_index": null, "principal_refractive_indices": null, "birefringence": null, "reflectance_below_the_gap": null, "electronic_polarisability_Å3_per_formula_unit": null, "electronic_permittivity_tensor": null, "born_charges_e": null}, "structure": {"cell": {"a": 15.778, "b": 4.043, "c": 7.562, "beta": 108.73}, "sites": [["Ba", "4i", 0.1215, 0, 0.5399], ["Mg", "2a", 0, 0, 0], ["Al", "4i", 0.3308, 0, 0.0161], ["As", "4i", 0.2133, 0, 0.1894], ["As", "4i", 0.4796, 0, 0.2329]], "relaxed_in": "r²SCAN+rVV10", "starting_structure": "a calculated one from the Alexandria database"}, "ground_state": {"method": "r²SCAN+rVV10", "program": "dft", "energy_above_hull_meV_per_atom": 47, "magnetic_order": "none"}, "notes_on_the_results": {"notes": ["Those differ slightly, which adds to the error of any difference between the runs, and can by itself fail a check.", "The numbers that follow are only as calculated, and are too unsure to count as results. The response to a field didn't converge with the k-points of our usual mesh, and no finer one was run.", "Electronic permittivity ε∞, with the ions held: 8.78 along b, and from 8.41 to 9.11 in the plane of a and c, with a mean of 8.77. Well below the gap and above the vibrations, the mean gives a refractive index of 2.961, and the birefringence is 0.118.", "Born charges in e, as means over directions: Ba +2.84 (principal values +2.32, +2.61 and +3.60), Mg +2.38 (principal values +1.42, +2.62 and +3.10), Al +2.07 (principal values +1.16, +2.36 and +2.70), As1 −2.95 (principal values −3.20, −3.12 and −2.52), As2 −3.16 (principal values −3.68, −3.08 and −2.71).", "Where the gap without exact exchange is narrow or closed, as it is here, HSE06's electronic permittivity can be far off.", "The remaining notes are on the crystal's structure and ground state.", "At its size, the gap in r²SCAN+rVV10 is typically 20 to 40% too narrow, by our tests, and can be under half the real one."]}, "run_times": {"this_property": ["HSE06 single point (9 atoms, 36 k-points): 16 s on 16 vCPUs (Intel Xeon).", "HSE06 DFPT permittivity and Born charges with their ground state (9 atoms, 36 k-points): 13 min on 16 vCPUs (Intel Xeon).", "r²SCAN DFPT permittivity and Born charges with their ground state (9 atoms, 36 k-points): 60 s on 16 vCPUs (Intel Xeon).", "r²SCAN DFPT permittivity and Born charges with their ground state (9 atoms, 96 k-points, 432-point k-mesh for the density and further k-points of its own for the field's response): 1.7 min on 16 vCPUs (Intel Xeon).", "Together these used 4.2 vCPU-hours."]}}